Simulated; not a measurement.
{"formula": "Ba2Pd3AuSn4", "space_group": "P-4m2", "property": "plasma frequency and Fermi velocity", "method": {"name": "r²SCAN", "program": "The DFT code and BoltzTraP2 26.3.1", "known_error": "In our tests on 28 metals, its plasma frequencies missed the measured ones by 13% in the median and were mostly too high, most of all in the magnets Fe and FeSn, at 1.7 and 2.6 times the measured."}, "notes": ["BoltzTraP2 interpolated the bands from 544 irreducible k-points. The sums over the Fermi surface are at 300 K, without spin–orbit coupling. The plasma frequency is Drude's, unscreened. All electrons are taken to have one mean free path λ, which isn't calculated. Correlations that make electrons heavier are left out."], "values": {"plasma_frequency_eV": 4.26, "rms_fermi_velocity_1e5_m_per_s": 5.84, "resistivity_times_mean_free_path_1e-16_ohm_m2": 16.7, "lowest_plasma_frequency_eV": 2.8, "highest_plasma_frequency_eV": 4.83, "resistivity_times_mean_free_path_along_best_axis_1e-16_ohm_m2": 12.8, "resistivity_times_mean_free_path_along_worst_axis_1e-16_ohm_m2": 42.0}, "structure": {"cell": {"a": 4.776, "c": 10.905}, "sites": [["Ba", "2g", 0, 0.5, 0.247], ["Pd", "1a", 0, 0, 0], ["Pd", "2g", 0, 0.5, 0.6236], ["Au", "1b", 0.5, 0.5, 0], ["Sn", "1c", 0.5, 0.5, 0.5], ["Sn", "1d", 0, 0, 0.5], ["Sn", "2g", 0, 0.5, 0.8747]], "relaxed_in": "r²SCAN", "starting_structure": "a calculated one from the Alexandria database"}, "ground_state": {"method": "r²SCAN", "program": "dft", "energy_above_hull_meV_per_atom": 7, "magnetic_order": "none"}, "notes_on_the_results": {"notes": ["The plasma frequency is 4.83 eV in the ab plane and 2.80 along c, with a root mean square of 4.26. On their own k-mesh, these sums have 0.51 states per eV and atom at the Fermi level.", "The resistivity times λ is 12.8 × 10⁻¹⁶ Ω m² in the ab plane and 42.0 along c, with a harmonic mean of 16.7."]}, "run_times": {"this_property": ["r²SCAN single point with band energies (10 atoms, 192 k-points, bands at 40 k-points): 40 s on 4 vCPUs (AMD EPYC).", "r²SCAN single point with band energies, 6 runs (10 atoms, 192 k-points): from 17 s (bands at 216 k-points) to 51 s (bands at 320 k-points) on 16 vCPUs (AMD EPYC), summing to 3.2 min.", "BoltzTraP2, band interpolation and Boltzmann transport, 4 runs (10 atoms, 7 bands): from 5 s (92 irreducible k-points) to 8 s (544 irreducible k-points) on 4 vCPUs, summing to 27 s.", "Together these used 56 vCPU-minutes."]}}